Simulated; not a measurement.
{"formula": "LiNbO3", "space_group": "R3c", "property": "a dopant's or impurity's charge states, levels and formation energy", "of": {"defect": "Pd on Nb's site"}, "series": ["Guests on Nb's site in LiNbO3 (R3c)", "Pd on Nb's site in different crystals"], "results": {"r²SCAN": {"method": {"name": "r²SCAN supercell at one k-point, searched from several starting structures in PBEsol, corrected for its size, and set against HSE06's band edges, with the energies of the states that are stable or nearly so from a larger supercell of 190 atoms", "program": "VASP 6.6.1 for the supercells and the alignment of the band edges, and our DFT code for the host's permittivities, gap in HSE06 and competing phases, with our own scripts for the search, the relaxations and the size correction", "known_error": "As it's run here, against 33 measured levels of 4d and 5d metals on a site (21 in Si or Ge), this method was 0.18 eV off on average, or 14% of the gap (35% at worst), and mostly too high, where guessing mid-gap is 26% off. Any that it didn't find in the gap (5) count as at its edge. That passed our mark. The tests of the method as it's run here weren't blind: the calculation, and our rules for which values count, were refined after results on those cases had been seen, though nothing was fitted to them. Localised holes have come out as much as 0.8 eV too deep, which for Zn in Ga₂O₃ was 108% of the measured depth. Formation energies were checked only for 8 interstitial 3d metals in Si, and were 0.43 eV (16%) from measured ones on average, and mostly too low.", "formation_energies": "They are VASP's, all raised by 0.61 eV, which is our DFT code's difference from it on single points at a charge of −1, each with its own elements. That is because VASP's PAW files here are lighter. At a charge of −5 the shifted energy still lies about 0.12 eV below our DFT code's. The codes' difference can change with the guest's valence and bonds, so at another charge most of that shift may not apply."}, "values": {"host_band_gap_in_HSE06_eV": 5.03, "stable_charges": [2, 1, 0, -1, -2, -3, -4, -5], "further_charges_may_be_stable": true, "transition_levels": [{"charges": "+2/+1", "above_valence_band_eV": 1.2, "below_conduction_band_eV": 3.83}, {"charges": "+1/0", "above_valence_band_eV": null, "below_conduction_band_eV": null}, {"charges": "0/-1", "rests_on": "the carrier's orbital in the distorted cell without it, which avoids self-interaction", "above_valence_band_eV": 1.57, "below_conduction_band_eV": 3.46, "kind": "hole localised at the defect"}, {"charges": "-1/-2", "above_valence_band_eV": 3.2, "below_conduction_band_eV": 1.83}, {"charges": "-2/-3", "above_valence_band_eV": 3.27, "below_conduction_band_eV": 1.76}, {"charges": "-3/-4", "above_valence_band_eV": 4.44, "below_conduction_band_eV": 0.59}, {"charges": "-4/-5", "above_valence_band_eV": 4.62, "below_conduction_band_eV": 0.41}], "formation_energy_with_fermi_level_at_valence_band_top_eV": {"+2": 0.49, "+1": 1.69, "0": 2.99, "-1": 4.56, "-2": 7.75, "-3": 11.03, "-4": 15.47, "-5": 20.09}, "formation_energy_with_fermi_level_in_mid_gap_eV": 2.04, "growth_for_these_energies": {"favours_the_defect": "most", "chemical_potentials_from_elements_at_0_K_eV": {"Pd": -0.08, "Nb": -7.72}, "in_equilibrium_with": ["O₂ gas at 1000 K and 1 bar", "solid PdO from the Materials Project", "solid Li₃NbO₄ from the Materials Project"]}, "unpaired_electrons": {"+2": 3, "+1": 2, "0": 1, "-1": 0, "-2": 1, "-3": 2, "-4": 1, "-5": 0}, "capture_of_a_carrier": {"charge_before": -2, "captures": "hole", "zero_phonon_line_eV": 3.2, "relaxation_energy_eV": 0.93, "mean_phonon_energy_meV": 77, "huang_rhys_factor": 12.0, "classical_barrier_to_nonradiative_capture_eV": 1.38, "emission_peak_if_radiative_eV": 2.27, "emission_width_at_300_K_eV": 0.66}}, "bader_charges": {"method": "Bader's partition of r²SCAN's density in our DFT code, on VASP's structures and spins, in units of e. They are usually much smaller than formal charges.", "by_the_cell's_charge": {"+7": {"guest": 1.51, "atom_that_it_replaces": 2.87, "nearest_neighbours": [{"element": "O", "count": 6, "mean_charge": -0.55, "in_the_perfect_crystal": -1.26}]}, "+6": {"guest": 1.51, "atom_that_it_replaces": 2.87, "nearest_neighbours": [{"element": "O", "count": 6, "mean_charge": -0.61, "in_the_perfect_crystal": -1.26}]}, "+5": {"guest": 1.52, "atom_that_it_replaces": 2.87, "nearest_neighbours": [{"element": "O", "count": 6, "mean_charge": -0.65, "in_the_perfect_crystal": -1.26}]}, "+4": {"guest": 1.53, "atom_that_it_replaces": 2.87, "nearest_neighbours": [{"element": "O", "count": 6, "mean_charge": -0.72, "in_the_perfect_crystal": -1.26}]}, "+2": {"guest": 1.71, "atom_that_it_replaces": 2.87, "nearest_neighbours": [{"element": "O", "count": 6, "mean_charge": -0.9, "in_the_perfect_crystal": -1.26}]}, "+1": {"guest": 1.68, "atom_that_it_replaces": 2.87, "nearest_neighbours": [{"element": "O", "count": 6, "mean_charge": -0.98, "in_the_perfect_crystal": -1.26}]}, "−1": {"guest": 1.58, "atom_that_it_replaces": 2.87, "nearest_neighbours": [{"element": "O", "count": 6, "mean_charge": -1.14, "in_the_perfect_crystal": -1.26}]}, "−2": {"guest": 1.38, "atom_that_it_replaces": 2.87, "nearest_neighbours": [{"element": "O", "count": 6, "mean_charge": -1.17, "in_the_perfect_crystal": -1.26}]}, "−3": {"guest": 1.17, "atom_that_it_replaces": 2.87, "nearest_neighbours": [{"element": "O", "count": 6, "mean_charge": -1.2, "in_the_perfect_crystal": -1.26}]}, "−4": {"guest": 0.91, "atom_that_it_replaces": 2.87, "nearest_neighbours": [{"element": "O", "count": 6, "mean_charge": -1.2, "in_the_perfect_crystal": -1.26}]}, "−5": {"guest": 0.76, "atom_that_it_replaces": 2.87, "nearest_neighbours": [{"element": "O", "count": 6, "mean_charge": -1.2, "in_the_perfect_crystal": -1.26}]}}}, "second_code": {"method": "Our DFT code repeated the stable states in r²SCAN as single points on VASP's structures and spins, with its own PAW files and its own energies of the elements. It then searched each for a lower electronic state, with the spin free and the atoms held. The structures, the band edges, any change in a larger supercell and any hydrogen-like estimate are taken from the first calculation, so those aren't checked. For a localised carrier only the closed shell at its structure was repeated, since its energy is taken from that.", "levels_above_valence_band": {"(+2/+1)": {"VASP_eV": 1.2, "dft_eV": 1.21, "difference_as_percent_of_the_gap": 0.1}, "(0/−1)": {"VASP_eV": 1.57, "dft_eV": 1.57, "difference_as_percent_of_the_gap": 0.2}, "(−1/−2)": {"VASP_eV": 3.2, "dft_eV": 3.15, "difference_as_percent_of_the_gap": -0.9}, "(−2/−3)": {"VASP_eV": 3.27, "dft_eV": 3.2, "difference_as_percent_of_the_gap": -1.4}, "(−3/−4)": {"VASP_eV": 4.44, "dft_eV": 4.52, "difference_as_percent_of_the_gap": 1.6}, "(−4/−5)": {"VASP_eV": 4.62, "dft_eV": 4.78, "difference_as_percent_of_the_gap": 3.2}}, "formation_energy_from_the_elements_in_mid_gap": {"dft_eV": 9.68, "difference_as_percent": 6.7}, "search_by_charge": {"+7": "It found no state more than 0.05 eV lower.", "+6": "It found no state more than 0.05 eV lower.", "+5": "It found no state more than 0.05 eV lower.", "+4": "It found no state more than 0.05 eV lower.", "+2": "It found no state more than 0.05 eV lower.", "+1": "It found no state more than 0.05 eV lower.", "−1": "It found no state more than 0.05 eV lower.", "−2": "It found no state more than 0.05 eV lower.", "−3": "It found no state more than 0.05 eV lower.", "−4": "It found no state more than 0.05 eV lower.", "−5": "It found no state more than 0.05 eV lower."}}, "g0w0": {"method": "Our DFT code ran G₀W₀ from r²SCAN, without spin–orbit coupling, on the host's own cell, with a k-mesh of 3×3×3, and on the defect's closed shells, with the supercell's 80 sites and one k-point. A closed shell's quasiparticle gives the level with the atoms held, and our own code corrects that for the cell's size, taking its charge as a point. VASP's energy of the relaxation that follows is added where an electron leaves, and subtracted where one arrives. A level that takes several electrons at once is the mean of its steps. These levels weren't converged in the cell's size or checked against measurements, and a d or f level can depend strongly on the functional from which G₀W₀ starts.", "host's_gap_eV": 5.3, "levels": {"(−1/−2)": {"r²SCAN's_level_as_percent_of_HSE06's_gap": 64, "G₀W₀'s_level_above_its_valence_band_eV": 3.26, "as_percent_of_its_gap": 61, "steps": [{"from_charge": -1, "to_charge": -2, "G₀W₀'s_level_with_the_atoms_held_eV": 4.13, "r²SCAN's_relaxation_energy_eV": 0.92, "change_in_a_larger_supercell_eV": 0.04}]}, "(−4/−5)": {"r²SCAN's_level_as_percent_of_HSE06's_gap": 92, "doubt": "Our DFT code warned of this quasiparticle, or it mixes several of r²SCAN's orbitals.", "G₀W₀'s_level_above_its_valence_band_eV": 5.02, "as_percent_of_its_gap": 95, "steps": [{"from_charge": -5, "to_charge": -4, "G₀W₀'s_level_with_the_atoms_held_eV": 4.77, "change_in_a_larger_supercell_eV": -0.12}]}}}}, "HSE06": {"method": {"name": "HSE06 supercell at one k-point, with the atoms relaxed from where r²SCAN left them after a search in PBEsol, and also from where the other hybrid did, and corrected for its size, with r²SCAN's changes of energy in a larger supercell of 190 atoms", "program": "Our DFT code, after the semilocal runs in VASP 6.6.1, with our own scripts for the search, the relaxations and the size correction", "known_error": "As it's run here, against 33 measured levels of 4d and 5d metals on a site (21 in Si or Ge), this method was 0.12 eV off on average, or 10% of the gap (32% at worst), and mostly too high, where guessing mid-gap is 26% off. Any that it didn't find in the gap (6) count as at its edge. That passed our mark. The tests of the method as it's run here weren't blind: the calculation, and our rules for which values count, were refined after results on those cases had been seen, though nothing was fitted to them. It usually binds a localised hole less deeply than the study in r²SCAN does."}, "values": {"host_band_gap_eV": 5.13, "stable_charges": [4, 0, -1, -2, -3, -4], "further_charges_may_be_stable": true, "transition_levels": [{"charges": "+4/0", "above_valence_band_eV": 1.36, "below_conduction_band_eV": 3.77}, {"charges": "0/-1", "above_valence_band_eV": 1.43, "below_conduction_band_eV": 3.7}, {"charges": "-1/-2", "above_valence_band_eV": 2.99, "below_conduction_band_eV": 2.14}, {"charges": "-2/-3", "above_valence_band_eV": 3.07, "below_conduction_band_eV": 2.06}, {"charges": "-3/-4", "above_valence_band_eV": 4.55, "below_conduction_band_eV": 0.58}], "capture_of_a_carrier": {"charge_before": -2, "captures": "hole", "zero_phonon_line_eV": 2.99, "relaxation_energy_eV": 1.15, "mean_phonon_energy_meV": 78, "huang_rhys_factor": 14.7, "classical_barrier_to_nonradiative_capture_eV": 0.74, "emission_peak_if_radiative_eV": 1.84, "emission_width_at_300_K_eV": 0.74}}}, "DD-RSH-CAM": {"method": {"name": "DD-RSH-CAM supercell at one k-point, with the atoms relaxed from where r²SCAN left them after a search in PBEsol, and also from where the other hybrid did, and corrected for its size, with r²SCAN's changes of energy in a larger supercell of 190 atoms", "program": "Our DFT code, after the semilocal runs in VASP 6.6.1, with our own scripts for the search, the relaxations and the size correction", "known_error": "As it's run here, against 31 measured levels of 4d and 5d metals on a site (21 in Si or Ge), this method was 0.17 eV off on average, or 13% of the gap (32% at worst), and mostly too high, where guessing mid-gap is 25% off. Any that it didn't find in the gap (6) count as at its edge. That passed our mark. It gave no value for 2 more. The tests of the method as it's run here weren't blind: the calculation, and our rules for which values count, were refined after results on those cases had been seen, though nothing was fitted to them. Localised holes have come out over 1 eV too deep, which for Li in MgO is over 150% of the measured depth."}, "values": {"host_band_gap_eV": 6.19, "stable_charges": [5, 4, 2, 1, 0, -1, -3, -4], "further_charges_may_be_stable": true, "transition_levels": [{"charges": "+5/+4", "above_valence_band_eV": 1.79, "below_conduction_band_eV": 4.4}, {"charges": "+4/+2", "above_valence_band_eV": 1.95, "below_conduction_band_eV": 4.24}, {"charges": "+2/+1", "above_valence_band_eV": 2.17, "below_conduction_band_eV": 4.02}, {"charges": "+1/0", "above_valence_band_eV": 2.29, "below_conduction_band_eV": 3.9}, {"charges": "0/-1", "above_valence_band_eV": 2.4, "below_conduction_band_eV": 3.79}, {"charges": "-1/-3", "above_valence_band_eV": 3.3, "below_conduction_band_eV": 2.89}, {"charges": "-3/-4", "above_valence_band_eV": 5.39, "below_conduction_band_eV": 0.8}]}}}, "formation_energy_from_the_elements_in_mid_gap": {"about": "The guest comes from its element at 0 K, and any atom that it replaces returns to its own, so no compound limits their chemical potentials. The Fermi level is in the middle of HSE06's gap, and each method has its own lowest charge there. The elements have r²SCAN's structures and magnetic orders in each method, but for weak moments and moves worth under 0.05 eV, and any change that r²SCAN found in a larger supercell is added in each. Unless it's noted otherwise, the r²SCAN and rev-vdW-DF2 values are VASP's, shifted by our DFT code's difference from it on single points in r²SCAN. The HSE06 value comes from the same code and supercells as its levels, with no dispersion forces. The rev-vdW-DF2 value comes from single points in VASP on r²SCAN's structures and spins, at each charge within 0.5 eV of the lowest in r²SCAN. HSE06's and rev-vdW-DF2's formation energies haven't been checked against measurements. HSE06's value rests on elemental Nb and Pd, and a hybrid is poorly suited to a metal with partly filled d bands. The shift of VASP's values is 0.61 eV upwards.", "r²SCAN": {"program": "VASP, shifted towards our DFT code", "charge": -1, "energy_eV": 9.68}, "HSE06": {"program": "our DFT code", "charge": -1, "energy_eV": 9.84, "by_charge_with_fermi_level_at_valence_band_top_eV": {"+4": 5.55, "0": 10.97, "−1": 12.4, "−2": 15.39, "−3": 18.46, "−4": 23.01}}, "rev-vdW-DF2": {"program": "VASP, shifted towards our DFT code", "charge": -1, "energy_eV": 9.23}, "agreement": {"on_the_sign": "they agree", "spread_eV": 0.61, "spread_as_percent_of_the_mean_size": 6}}, "explaining_quantities": {"about": "These are for the first supercell, and the charges that came out stable, except those whose energy is only an estimate. Each functional relaxes from the last one's structure, and stops once it's predicted to gain under 8 meV more (16 in r²SCAN, after its first step), so distances may be a few hundredths of an Å off its own minimum, or still the last one's. One k-point can split bonds that should be equal, by as much as 6% for a soft centre in a narrow gap, and so a splitting of that size doesn't show a real distortion. A guest's move off its site may be false too. Orbitals are Kohn–Sham ones at the supercell's one k-point, which misses the band edges, and count from that functional's own valence-band top with no correction for the cell's charge, so they aren't transition levels. The nearest atoms needn't all be bonded.", "host_band_edges_on_r²SCAN's_structure_with_the_mean_potentials_aligned": {"r²SCAN": {"valence_band_top_eV": 0.0, "conduction_band_bottom_eV": 3.94}, "HSE06": {"valence_band_top_eV": -0.71, "conduction_band_bottom_eV": 4.32}}, "host_static_permittivity_in_r²SCAN_principal_values": [24.3, 39.6, 39.6], "r²SCAN": {"moments_and_shares": "within VASP's atomic spheres", "nearest_atoms_of_the_replaced_atom_Å": {"O": [1.9, 1.9, 1.9, 2.13, 2.13, 2.14]}, "by_charge": {"+7": {"is_settled": false, "nearest_atoms_Å": {"O": [1.89, 1.97, 2.0, 2.02, 2.05, 2.07]}, "guest_off_its_site_Å": 0.45, "largest_move_of_a_host_atom_Å": 1.09, "the_cell's_moment_μB": 2, "moment_on_the_guest_μB": 0.04, "highest_filled_orbital": {"eV": 0.25, "percent_on_the_guest": 12}, "lowest_empty_orbital": {"eV": 0.85, "percent_on_the_guest": 9}}, "+6": {"is_settled": false, "nearest_atoms_Å": {"O": [1.88, 1.99, 2.0, 2.01, 2.02, 2.08]}, "guest_off_its_site_Å": 0.42, "largest_move_of_a_host_atom_Å": 1.05, "the_cell's_moment_μB": 1, "moment_on_the_guest_μB": 0.01, "highest_filled_orbital": {"eV": 0.54, "percent_on_the_guest": 10}, "lowest_empty_orbital": {"eV": 0.88, "percent_on_the_guest": 6}}, "+5": {"is_settled": false, "nearest_atoms_Å": {"O": [1.9, 1.93, 1.95, 2.01, 2.05, 2.05]}, "guest_off_its_site_Å": 0.61, "largest_move_of_a_host_atom_Å": 0.9, "the_cell's_moment_μB": 2, "moment_on_the_guest_μB": 0.05, "highest_filled_orbital": {"eV": 0.18, "percent_on_the_guest": 28}, "lowest_empty_orbital": {"eV": 0.83, "percent_on_the_guest": 6}}, "+4": {"is_settled": false, "nearest_atoms_Å": {"O": [1.92, 1.94, 1.99, 1.99, 2.01, 2.02]}, "guest_off_its_site_Å": 0.56, "largest_move_of_a_host_atom_Å": 0.94, "the_cell's_moment_μB": 1, "moment_on_the_guest_μB": 0.06, "highest_filled_orbital": {"eV": 0.61, "percent_on_the_guest": 6}, "lowest_empty_orbital": {"eV": 0.87, "percent_on_the_guest": 11}}, "+2": {"nearest_atoms_Å": {"O": [1.94, 1.94, 1.94, 1.98, 1.98, 1.98]}, "guest_off_its_site_Å": 0.19, "largest_move_of_a_host_atom_Å": 0.16, "the_cell's_moment_μB": 3, "moment_on_the_guest_μB": 0.27, "highest_filled_orbital": {"eV": -0.04, "percent_on_the_guest": 6}, "lowest_empty_orbital": {"eV": 1.03, "percent_on_the_guest": 10}}, "+1": {"nearest_atoms_Å": {"O": [1.92, 1.93, 1.97, 1.98, 2.0, 2.04]}, "guest_off_its_site_Å": 0.16, "largest_move_of_a_host_atom_Å": 0.22, "the_cell's_moment_μB": 2, "moment_on_the_guest_μB": 0.26, "highest_filled_orbital": {"percent_on_the_guest": 21}, "lowest_empty_orbital": {"eV": 1.02, "percent_on_the_guest": 16}}, "0": {"nearest_atoms_Å": {"O": [1.89, 1.97, 1.99, 2.0, 2.01, 2.03]}, "guest_off_its_site_Å": 0.15, "largest_move_of_a_host_atom_Å": 0.17, "percent_of_the_trapped_carrier_on_the_guest": 25}, "-1": {"nearest_atoms_Å": {"O": [1.98, 1.99, 1.99, 2.02, 2.02, 2.02]}, "guest_off_its_site_Å": 0.16, "largest_move_of_a_host_atom_Å": 0.11, "the_cell's_moment_μB": 0, "highest_filled_orbital": {"eV": 0.62, "percent_on_the_guest": 33}, "lowest_empty_orbital": {"eV": 2.75, "percent_on_the_guest": 42}}, "-2": {"nearest_atoms_Å": {"O": [2.01, 2.01, 2.04, 2.04, 2.15, 2.19]}, "guest_off_its_site_Å": 0.15, "largest_move_of_a_host_atom_Å": 0.17, "the_cell's_moment_μB": 1, "moment_on_the_guest_μB": 0.59, "highest_filled_orbital": {"eV": 1.94, "percent_on_the_guest": 47}, "lowest_empty_orbital": {"eV": 2.77, "percent_on_the_guest": 45}}, "-3": {"nearest_atoms_Å": {"O": [2.13, 2.13, 2.13, 2.17, 2.18, 2.18]}, "guest_off_its_site_Å": 0.13, "largest_move_of_a_host_atom_Å": 0.17, "the_cell's_moment_μB": 2, "moment_on_the_guest_μB": 1.27, "highest_filled_orbital": {"eV": 2.03, "percent_on_the_guest": 48}, "lowest_empty_orbital": {"eV": 3.44, "percent_on_the_guest": 45}}, "-4": {"nearest_atoms_Å": {"O": [2.11, 2.17, 2.17, 2.2, 2.24, 2.26]}, "guest_off_its_site_Å": 0.11, "largest_move_of_a_host_atom_Å": 0.25, "the_cell's_moment_μB": 1, "moment_on_the_guest_μB": 0.79, "highest_filled_orbital": {"eV": 3.36, "percent_on_the_guest": 53}, "lowest_empty_orbital": {"eV": 3.74, "percent_on_the_guest": 24}}, "-5": {"nearest_atoms_Å": {"O": [2.17, 2.19, 2.22, 2.23, 2.27]}, "guest_off_its_site_Å": 0.08, "largest_move_of_a_host_atom_Å": 0.25, "the_cell's_moment_μB": 0, "highest_filled_orbital": {"eV": 3.47, "percent_on_the_guest": 51}, "lowest_empty_orbital": {"eV": 3.71, "percent_on_the_guest": 3}}}}, "HSE06": {"moments_and_shares": "Hirshfeld's and Voronoi's, in our DFT code", "nearest_atoms_of_the_replaced_atom_Å": {"O": [1.86, 1.87, 1.87, 2.13, 2.13, 2.14]}, "by_charge": {"+7": {"is_settled": false, "nearest_atoms_Å": {"O": [1.87, 1.95, 1.98, 2.02, 2.03, 2.05]}, "guest_off_its_site_Å": 0.51, "largest_move_of_a_host_atom_Å": 1.14, "the_cell's_moment_μB": 2, "moment_on_the_guest_μB": 0.01, "highest_filled_orbital": {"eV": 0.27, "percent_on_the_guest": 7}, "lowest_empty_orbital": {"eV": 2.6, "percent_on_the_guest": 4}}, "+6": {"is_settled": false, "nearest_atoms_Å": {"O": [1.87, 1.98, 1.98, 2.0, 2.0, 2.07]}, "guest_off_its_site_Å": 0.48, "largest_move_of_a_host_atom_Å": 1.09, "the_cell's_moment_μB": 1, "moment_on_the_guest_μB": -0.01, "highest_filled_orbital": {"eV": 0.51, "percent_on_the_guest": 8}, "lowest_empty_orbital": {"eV": 2.71, "percent_on_the_guest": 2}}, "+4": {"nearest_atoms_Å": {"O": [1.88, 1.91, 1.98, 1.98, 2.03, 2.04]}, "guest_off_its_site_Å": 0.65, "largest_move_of_a_host_atom_Å": 0.94, "the_cell's_moment_μB": 1, "moment_on_the_guest_μB": 0.0, "highest_filled_orbital": {"eV": 0.49, "percent_on_the_guest": 8}, "lowest_empty_orbital": {"eV": 2.64, "percent_on_the_guest": 3}}, "0": {"nearest_atoms_Å": {"O": [1.92, 1.96, 1.97, 1.98, 2.0, 2.03]}, "guest_off_its_site_Å": 0.19, "largest_move_of_a_host_atom_Å": 0.23, "the_cell's_moment_μB": 1, "moment_on_the_guest_μB": 0.1, "highest_filled_orbital": {"eV": 0.32, "percent_on_the_guest": 17}, "lowest_empty_orbital": {"eV": 2.56, "percent_on_the_guest": 10}}, "-1": {"nearest_atoms_Å": {"O": [1.97, 1.97, 1.97, 2.02, 2.02, 2.03]}, "guest_off_its_site_Å": 0.15, "largest_move_of_a_host_atom_Å": 0.1, "the_cell's_moment_μB": 0, "highest_filled_orbital": {"eV": 0.41, "percent_on_the_guest": 20}, "lowest_empty_orbital": {"eV": 3.93, "percent_on_the_guest": 39}}, "-2": {"nearest_atoms_Å": {"O": [2.0, 2.0, 2.04, 2.05, 2.17, 2.21]}, "guest_off_its_site_Å": 0.16, "largest_move_of_a_host_atom_Å": 0.22, "the_cell's_moment_μB": 1, "moment_on_the_guest_μB": 0.63, "highest_filled_orbital": {"eV": 1.72, "percent_on_the_guest": 38}, "lowest_empty_orbital": {"eV": 4.04, "percent_on_the_guest": 42}}, "-3": {"nearest_atoms_Å": {"O": [2.15, 2.15, 2.15, 2.2, 2.2, 2.2]}, "guest_off_its_site_Å": 0.14, "largest_move_of_a_host_atom_Å": 0.22, "the_cell's_moment_μB": 2, "moment_on_the_guest_μB": 1.38, "highest_filled_orbital": {"eV": 1.82, "percent_on_the_guest": 41}, "lowest_empty_orbital": {"eV": 4.78, "percent_on_the_guest": 41}}, "-4": {"nearest_atoms_Å": {"O": [2.13, 2.23, 2.23, 2.27, 2.34, 2.35]}, "guest_off_its_site_Å": 0.09, "largest_move_of_a_host_atom_Å": 0.35, "the_cell's_moment_μB": 1, "moment_on_the_guest_μB": 0.79, "highest_filled_orbital": {"eV": 3.51, "percent_on_the_guest": 64}, "lowest_empty_orbital": {"eV": 5.08, "percent_on_the_guest": 0}}}}, "DD-RSH-CAM": {"moments_and_shares": "Hirshfeld's and Voronoi's, in our DFT code", "nearest_atoms_of_the_replaced_atom_Å": {"O": [1.85, 1.86, 1.86, 2.13, 2.13, 2.13]}, "by_charge": {"+7": {"is_settled": false, "nearest_atoms_Å": {"O": [1.86, 1.93, 1.96, 2.01, 2.01, 2.04]}, "guest_off_its_site_Å": 0.55, "largest_move_of_a_host_atom_Å": 1.17, "the_cell's_moment_μB": 2, "moment_on_the_guest_μB": -0.05, "highest_filled_orbital": {"eV": 0.24, "percent_on_the_guest": 5}, "lowest_empty_orbital": {"eV": 4.33, "percent_on_the_guest": 3}}, "+5": {"nearest_atoms_Å": {"O": [1.87, 1.89, 1.91, 2.02, 2.02, 2.03]}, "guest_off_its_site_Å": 0.69, "largest_move_of_a_host_atom_Å": 0.94, "the_cell's_moment_μB": 2, "moment_on_the_guest_μB": -0.03, "highest_filled_orbital": {"eV": 0.0, "percent_on_the_guest": 6}, "lowest_empty_orbital": {"eV": 4.26, "percent_on_the_guest": 9}}, "+4": {"nearest_atoms_Å": {"O": [1.87, 1.89, 1.96, 1.97, 2.03, 2.04]}, "guest_off_its_site_Å": 0.68, "largest_move_of_a_host_atom_Å": 0.97, "the_cell's_moment_μB": 1, "moment_on_the_guest_μB": -0.03, "highest_filled_orbital": {"eV": 0.43, "percent_on_the_guest": 6}, "lowest_empty_orbital": {"eV": 4.39, "percent_on_the_guest": 8}}, "+2": {"nearest_atoms_Å": {"O": [1.94, 1.94, 1.94, 1.95, 1.95, 1.95]}, "guest_off_its_site_Å": 0.29, "largest_move_of_a_host_atom_Å": 0.18, "the_cell's_moment_μB": 3, "moment_on_the_guest_μB": 0.09, "highest_filled_orbital": {"eV": -0.03, "percent_on_the_guest": 0}, "lowest_empty_orbital": {"eV": 4.17, "percent_on_the_guest": 8}}, "+1": {"nearest_atoms_Å": {"O": [1.94, 1.94, 1.95, 1.96, 1.96, 2.01]}, "guest_off_its_site_Å": 0.25, "largest_move_of_a_host_atom_Å": 0.25, "the_cell's_moment_μB": 2, "moment_on_the_guest_μB": 0.06, "highest_filled_orbital": {"eV": 0.16, "percent_on_the_guest": 8}, "lowest_empty_orbital": {"eV": 4.38, "percent_on_the_guest": 7}}, "0": {"nearest_atoms_Å": {"O": [1.94, 1.95, 1.95, 1.96, 2.0, 2.03]}, "guest_off_its_site_Å": 0.21, "largest_move_of_a_host_atom_Å": 0.25, "the_cell's_moment_μB": 1, "moment_on_the_guest_μB": 0.03, "highest_filled_orbital": {"eV": 0.18, "percent_on_the_guest": 12}, "lowest_empty_orbital": {"eV": 4.54, "percent_on_the_guest": 5}}, "-1": {"nearest_atoms_Å": {"O": [1.96, 1.96, 1.96, 2.01, 2.01, 2.01]}, "guest_off_its_site_Å": 0.15, "largest_move_of_a_host_atom_Å": 0.1, "the_cell's_moment_μB": 0, "highest_filled_orbital": {"eV": 0.28, "percent_on_the_guest": 14}, "lowest_empty_orbital": {"eV": 5.12, "percent_on_the_guest": 38}}, "-3": {"nearest_atoms_Å": {"O": [2.14, 2.15, 2.15, 2.2, 2.2, 2.2]}, "guest_off_its_site_Å": 0.14, "largest_move_of_a_host_atom_Å": 0.22, "the_cell's_moment_μB": 2, "moment_on_the_guest_μB": 1.48, "highest_filled_orbital": {"eV": 1.42, "percent_on_the_guest": 33}, "lowest_empty_orbital": {"eV": 6.11, "percent_on_the_guest": 24}}, "-4": {"nearest_atoms_Å": {"O": [2.15, 2.25, 2.26, 2.29, 2.38, 2.4]}, "guest_off_its_site_Å": 0.04, "largest_move_of_a_host_atom_Å": 0.42, "the_cell's_moment_μB": 1, "moment_on_the_guest_μB": 0.84, "highest_filled_orbital": {"eV": 3.37, "percent_on_the_guest": 67}, "lowest_empty_orbital": {"eV": 6.17, "percent_on_the_guest": 0}}}}}, "structure": {"host": {"relaxed_in": "r²SCAN", "relaxed_by": "our DFT code", "cell": {"a": 5.138, "c": 13.884}, "sites": [["Li", "6a", 0, 0, 0], ["Nb", "6a", 0, 0, 0.2181], ["O", "18b", 0.0448, 0.3435, 0.2812]], "starting_structure": "a measured one from the Crystallography Open Database"}, "defect_in_r²SCAN": {"supercell_vectors_Å": [[-5.138, -8.899, 0.0], [-10.275, 0.0, 0.0], [-5.138, -2.966, -9.256]], "the_16_nearest_atoms_from_the_guest_by_charge_Å": {"+7, not settled": [["O", -0.57, -1.53, 0.94], ["O", 0.75, -1.04, -1.5], ["O", -1.89, 0.12, -0.65], ["O", -0.53, 1.01, 1.67], ["O", 1.93, 0.66, 0.21], ["O", 1.38, 1.38, -0.71], ["O", -2.78, 0.12, 0.49], ["O", -1.18, 0.36, 2.63], ["Li", -2.46, -1.67, -0.91], ["Li", 0.4, 0.09, -3.21], ["Li", 2.81, -1.35, -0.96], ["Li", 0.6, -2.87, 1.64], ["Nb", -2.1, -1.69, 2.11], ["Li", -2.38, 1.93, 1.59], ["Li", 0.35, 3.4, -0.64], ["O", 2.37, -2.52, 0.82]], "+6, not settled": [["O", -0.55, -1.55, 0.92], ["O", -0.61, 1.07, 1.57], ["O", -1.88, 0.13, -0.67], ["O", 1.91, 0.59, 0.22], ["O", 0.77, -1.1, -1.51], ["O", 1.42, 1.34, -0.73], ["O", -2.82, 0.06, 0.44], ["O", -1.2, 0.3, 2.64], ["Li", -2.45, -1.69, -0.9], ["Li", 2.78, -1.39, -0.95], ["Li", 0.41, 0.02, -3.22], ["Li", -2.4, 1.78, 1.55], ["Nb", -2.06, -1.61, 2.14], ["Li", 0.59, -2.92, 1.62], ["Li", 0.35, 3.33, -0.67], ["O", 2.36, -2.59, 0.81]], "+5, not settled": [["O", 0.95, -1.15, -1.18], ["O", -1.57, 0.1, -1.13], ["O", 0.82, 1.55, -0.86], ["O", -0.85, -1.66, 0.74], ["O", 1.05, 0.47, 1.69], ["O", -0.1, 1.07, 1.75], ["O", -1.19, -2.5, -0.26], ["Li", -0.01, 0.18, -2.79], ["Li", -2.81, -1.14, -0.16], ["Li", 2.74, -1.41, -0.25], ["Li", 0.04, 3.3, -0.26], ["Nb", 0.36, -2.79, -2.06], ["Nb", 2.56, 1.7, -1.73], ["Nb", -2.56, 1.69, -1.77], ["O", 1.94, -2.67, 1.42], ["O", 3.5, 0.35, -0.79]], "+4, not settled": [["O", 0.94, -1.14, -1.22], ["O", -1.56, 0.16, -1.14], ["O", 0.84, 1.56, -0.9], ["O", -0.87, -1.65, 0.71], ["O", 1.12, 0.45, 1.6], ["O", -0.06, 1.07, 1.71], ["Li", 0.0, 0.19, -2.79], ["O", -1.26, -2.48, -0.38], ["Li", -2.74, -1.15, -0.21], ["Li", 2.74, -1.39, -0.31], ["Li", 0.05, 3.29, -0.3], ["Nb", 0.28, -2.78, -2.02], ["Nb", 2.55, 1.71, -1.77], ["Li", 0.09, -2.83, 2.15], ["Nb", -2.55, 1.7, -1.82], ["O", 1.96, -2.67, 1.37]], "+2": [["O", -0.76, 1.41, 1.1], ["O", -0.84, -1.37, 1.09], ["O", 1.6, -0.04, 1.1], ["O", 0.73, -1.4, -1.2], ["O", -1.58, 0.07, -1.19], ["O", 0.84, 1.32, -1.21], ["Li", 0.01, 0.02, -2.88], ["Li", -2.65, -1.49, -0.54], ["Li", 0.04, 3.04, -0.56], ["Li", 2.62, -1.55, -0.56], ["Li", 0.07, -3.01, 1.8], ["Li", -2.65, 1.46, 1.81], ["Li", 2.58, 1.57, 1.81], ["Nb", 0.01, -2.95, -2.12], ["O", 1.93, -2.89, 1.06], ["O", 1.54, 3.12, 1.06]], "+1": [["O", 1.6, -0.05, 1.06], ["O", -0.82, -1.34, 1.12], ["O", -0.71, 1.54, 1.0], ["O", 0.83, 1.3, -1.25], ["O", -1.59, 0.05, -1.22], ["O", 0.69, -1.46, -1.25], ["Li", -0.03, -0.06, -2.88], ["Li", -0.03, 2.93, -0.51], ["Li", 2.57, -1.58, -0.59], ["Li", -2.66, -1.52, -0.6], ["Li", -2.56, 1.4, 1.74], ["Li", 2.58, 1.53, 1.78], ["Li", 0.03, -3.05, 1.78], ["O", 1.87, -2.92, 1.01], ["Nb", 2.54, 1.44, -2.15], ["O", 1.57, 3.1, 1.05]], "0": [["O", 1.57, -0.08, 1.06], ["O", -0.71, 1.53, 1.01], ["O", -1.01, -1.36, 1.04], ["O", -1.56, 0.08, -1.24], ["O", 0.89, 1.29, -1.26], ["O", 0.68, -1.46, -1.23], ["Li", 0.01, -0.03, -2.85], ["Li", -0.01, 2.9, -0.51], ["Li", -2.51, -1.53, -0.52], ["Li", 2.57, -1.55, -0.59], ["Li", 0.0, -2.94, 1.7], ["Li", -2.55, 1.44, 1.73], ["Li", 2.58, 1.5, 1.74], ["O", 1.88, -2.91, 1.01], ["O", 1.59, 3.07, 1.04], ["Nb", -2.56, 1.46, -2.16]], "-1": [["O", -0.67, 1.54, 1.05], ["O", -1.0, -1.35, 1.06], ["O", 1.67, -0.2, 1.06], ["O", 0.92, 1.3, -1.24], ["O", 0.67, -1.46, -1.22], ["O", -1.58, 0.13, -1.25], ["Li", -0.02, 0.0, -2.8], ["Li", -0.01, 2.9, -0.5], ["Li", -2.5, -1.48, -0.51], ["Li", 2.54, -1.45, -0.51], ["Li", -2.53, 1.46, 1.73], ["Li", 0.0, -2.93, 1.73], ["Li", 2.54, 1.47, 1.73], ["O", 1.61, 3.08, 1.05], ["O", -3.48, -0.16, 1.06], ["O", 1.88, -2.94, 1.05]], "-2": [["O", -0.68, 1.57, 1.05], ["O", 1.7, -0.2, 1.06], ["O", 0.68, -1.46, -1.26], ["O", -1.61, 0.14, -1.26], ["O", -1.11, -1.5, 1.07], ["O", 0.92, 1.42, -1.39], ["Li", 0.01, 0.02, -2.76], ["Li", -0.03, 2.87, -0.53], ["Li", 2.51, -1.41, -0.52], ["Li", -2.48, -1.47, -0.5], ["Li", -2.54, 1.45, 1.71], ["Li", 2.53, 1.46, 1.71], ["Li", -0.02, -2.96, 1.73], ["O", 1.6, 3.06, 1.03], ["O", 1.85, -2.94, 1.04], ["O", -3.49, -0.17, 1.05]], "-3": [["O", -1.1, -1.48, 1.05], ["O", -0.74, 1.69, 1.06], ["O", 1.84, -0.2, 1.05], ["O", 0.75, -1.5, -1.38], ["O", -1.68, 0.11, -1.38], ["O", 0.92, 1.41, -1.39], ["Li", 0.01, 0.02, -2.75], ["Li", -2.46, -1.46, -0.53], ["Li", -0.03, 2.86, -0.53], ["Li", 2.52, -1.4, -0.53], ["Li", -2.54, 1.48, 1.72], ["Li", -0.01, -2.94, 1.72], ["Li", 2.55, 1.47, 1.71], ["O", 1.86, -2.93, 1.02], ["O", -3.47, -0.14, 1.02], ["O", 1.61, 3.08, 1.02]], "-4": [["O", 1.83, -0.19, 1.03], ["O", -1.66, 0.14, -1.38], ["O", -1.13, -1.54, 1.03], ["O", -0.79, 1.78, 1.03], ["O", 0.78, -1.5, -1.48], ["O", 0.92, 1.47, -1.44], ["Li", 0.02, 0.0, -2.72], ["Li", 2.47, -1.37, -0.57], ["Li", -2.44, -1.45, -0.55], ["Li", -0.04, 2.86, -0.54], ["Li", 2.53, 1.48, 1.69], ["Li", -0.02, -2.94, 1.71], ["Li", -2.57, 1.5, 1.68], ["O", 1.84, -2.91, 1.0], ["O", -3.48, -0.13, 0.99], ["O", 1.6, 3.1, 1.0]], "-5": [["O", 1.9, -0.16, 1.01], ["O", -1.13, -1.55, 1.01], ["O", -0.8, 1.76, 1.02], ["O", 0.76, -1.48, -1.47], ["O", -1.69, 0.11, -1.46], ["O", 0.91, 1.48, -1.46], ["Li", 0.0, 0.01, -2.71], ["Li", -2.43, -1.44, -0.57], ["Li", 2.47, -1.35, -0.6], ["Li", -0.05, 2.84, -0.56], ["Li", -0.02, -2.94, 1.69], ["Li", -2.56, 1.5, 1.67], ["Li", 2.57, 1.49, 1.68], ["O", 1.84, -2.92, 1.0], ["O", -3.46, -0.12, 0.96], ["O", 1.6, 3.1, 0.98]]}}}, "notes": {"on all the methods": ["Charges from +7 to −5 were calculated, in a supercell of 80 atoms whose images lie 10.3 Å apart. There, at one mean-value k-point, away from Γ, VASP relaxed 206 defect structures with PBEsol, and then, with r²SCAN, the best at each charge that the defect held. A relaxation stops, often at its first step in the second functional, once it is predicted to gain under 4 meV more in the first or 8 meV in the second (16 after its first step), and that gain is counted. One that runs out of steps may have up to 50 meV left. The size correction (after Kumagai and Oba) uses a static permittivity of 24 to 40 by axis. Of the structures in PBEsol, 92 began from random distortions, at charges of +7, +6, +5, +4, +3, +2, +1, 0, −1, −2, −3, −4 and −5, and 45 of these came to no usable end. Where PBEsol left other forms near the best there, the lowest few were relaxed in r²SCAN too. Next, nine in PBEsol began from the best structure of a nearby charge. Last, at +1, 16 in PBEsol began with two of the host's O atoms joined. That stage found no clearly lower state that is counted. Since the first supercell's size can decide between close structures, one more of them, at a charge of +6, was relaxed in r²SCAN in a larger one too. No clearly lower state came of that.", "Only the nearest neighbours are listed, so longer bonds may be left out.", "Every value leaves out spin–orbit coupling, which in r²SCAN narrows the host's gap by 0.04 eV (1%).", "The host was relaxed with its symmetry kept. On a coarser k-mesh that both codes took, VASP's gap with the supercell's PAW files differs from our DFT code's in HSE06 by −0.108 eV (−2.2%), and in DD-RSH-CAM by −0.125 eV (−2.1%). The conduction-band bottom is set by our DFT code's gap, so depths below it from VASP's cells would change by as much against VASP's own.", "DD-RSH-CAM's share of exact exchange comes from the electronic permittivity in r²SCAN, and wasn't made self-consistent. Fitted to the screening in the random-phase approximation on r²SCAN's bands, its inverse range is 1.40 Å⁻¹.", "The search can still miss a lower structure. In 91 settled defects of a random sample, twelve further random starting structures at each charge that they held lowered the least energy at some Fermi level by over 0.1 eV in 11, in r²SCAN's first supercell. The median of those falls was 0.4 eV (17% of the gap), and the largest 1.9 eV. Counting unstable charges too, 27 of 424 states fell by over 0.1 eV. This record's values include no such further random structures.", "To scale any error here, 0.1 eV is 2% of this crystal's gap in HSE06. The tests and other runs of ours that the methods' notes cite mostly used earlier builds of the programs."], "on r²SCAN": ["Aligned by the mean electrostatic potential, HSE06's valence-band top lies 0.71 eV below r²SCAN's, and its conduction-band bottom 0.38 eV above r²SCAN's, whose gap is 3.94 eV with the supercell's settings. Unless it is said below, a deep level stays put while those edges move, so its depth changes by that edge's shift.", "With r²SCAN, VASP also relaxed the states that are stable or nearly so in a larger supercell, of 190 atoms whose images lie 13.7 Å apart, and corrected them likewise. That changed their energies by +0.10 eV at +6, +0.08 eV at +5, +0.07 eV at +4, +0.06 eV at +3, +0.03 eV at +2, 0.00 eV at +1, −0.01 eV at 0, +0.01 eV at 0 with the hole trapped, +0.03 eV at −1, +0.07 eV at −2, +0.04 eV at −3, +0.07 eV at −4 and −0.05 eV at −5. One more state was run in that cell, but at a charge of +7, not every run there finished and came to rest, so its energy is less sure. The results include those changes, while the structures and the relaxation that follows a capture are the first cell's. Any other charge takes the change of the nearest one that was repeated without a trapped carrier. Counting from the valence-band top, the first cell alone gave (+7/+6) at 0.66 eV; (+6/+5) at 0.80 eV; (+5/+4) at 0.85 eV; (+4/+2) at 1.04 eV; (+2/+1) at 1.23 eV; (+1/0) unsettled at 1.29 eV; (0/−1) at 1.54 eV; (−1/−2) at 3.16 eV; (−2/−3) at 3.30 eV; (−3/−4) at 4.42 eV; (−4/−5) at 4.74 eV. Not all of that is settled. A still larger cell might move (−4/−5) by up to as much again, either way.", "The level (+1/0) isn't settled, since if the localised hole comes out too deep, it comes out too near the valence band. The crossing (+1/−1) doesn't depend on that, and lies 1.43 eV above the valence-band top. At the level (0/−1) the hole is localised on and around one O (one with 2 Li, 1 Nb and 1 Pd neighbours). Its energy is taken from the orbital that it empties, in the distorted cell with that orbital filled, since r²SCAN would spread it out, and moves with the valence-band top from r²SCAN to HSE06.", "At a charge of −3, with two unpaired electrons and 64% of the atoms' spin on one Pd, it has 6 O at 2.13 to 2.18 Å, where Nb had 6 O at 1.88 to 2.14 Å. At a charge of −2, with one unpaired electron and 60% of the atoms' spin on one Pd, it has 6 O at 2.01 to 2.19 Å, where Nb had 6 O at 1.88 to 2.14 Å. At a charge of −4, with one unpaired electron and 65% of the atoms' spin on one Pd, it has 6 O at 2.11 to 2.26 Å, where Nb had 6 O at 1.88 to 2.14 Å. At a charge of −1, it has 6 O at 1.98 to 2.02 Å, where Nb had 6 O at 1.88 to 2.14 Å. At a charge of 0 the defect has the localised hole. 57% of its orbital is on one O, with 25% on one Pd nearby. The O's 2 bonds to Li, of 1.99 to 2.19 Å, lengthen by between 0.01 and 0.23 Å, its bond to Pd, of 1.99 Å, shortens by 0.10 Å, and its bond to Nb, of 2.01 Å, lengthens by 0.29 Å. The O moves 0.22 Å relative to those neighbours.", "At a charge of −2 the defect can capture a hole from the valence-band top, which frees 3.20 eV. The atoms then move, by 1.5 amu^½ Å in mass-weighted distance, and give 0.93 eV to phonons, so the emission peaks at 2.27 eV. Of that relaxation, 0.28 eV is the correction for the cell's size, mostly for the ions' polarisation beyond it. The motion and its forces are only those within the cell. By the forces that set off that motion, the phonons' mean energy is 77 meV, and so the Huang–Rhys factor is 12. That makes the band 0.63 eV wide at half its height in the cold, and 0.66 eV at 300 K. The two states' parabolas cross 1.4 eV up, which is the classical barrier to capture without light. Any error in HSE06's gap passes into these energies. Stiff modes rule the phonons' mean energy, so the Huang–Rhys factor is a lower bound. This isn't the light of a transition within Pd's own d or f shells, which wasn't calculated. The hole is taken from its band's edge, though by this method it first traps itself in this crystal, by 0.74 eV, which would lower the zero-phonon line by as much. In our tests of an earlier version of this method in GaN, emission peaks were 0.15 to 0.9 eV too low, or 4 to 26% of its gap.", "Where Pd has a partly filled d or f shell, its levels are less sure, since r²SCAN misplaces such a shell. The spin isn't settled, since in the first supercell, with three unpaired electrons the charge of +6 lies only about 0.11 eV higher than with one. At a charge of +7 the correction for the cell's size is 2.8 eV. It takes the charge as a point, and hasn't been tested here at so high a charge, so what rests on that state is less sure than usual. The search stops at a charge of +7, though the defect may have more electrons to lose. So a level may be missing, and the formation energy too high where the Fermi level is low.", "At a charge of +4, some of the holes are in a bond between the host's own O atoms. In r²SCAN the lowest such bond that we found in the perfect crystal, calculated likewise, has its own level (+2/0) 0.97 eV above the valence-band top. The defect's state in r²SCAN lies only 0.10 eV lower than it would with such holes in such bonds far away, so they are taken as the host's, and that method counts no charge from +4 up. By this method a hole also traps itself in the perfect crystal, by 0.74 eV, so no more than the rest of its depth binds it to the defect. Whether a charge more positive than +2 is stable isn't known, since that turns on an energy that this method can't give.", "These numbers aren't settled, and are only for information. With the Fermi level at the valence-band top, the formation energy came out at −3.83 eV at a charge of +7, −3.17 eV at +6, −2.38 eV at +5, −1.54 eV at +4 and −0.17 eV at +3. Counted from the valence-band top, the runs put the level (+7/+6) at 0.66 eV, the level (+6/+5) at 0.78 eV, the level (+5/+4) at 0.85 eV, the level (+4/+2) at 1.01 eV and the level (+1/0) at 1.30 eV.", "O₂ is taken as no richer than at 1000 K and 1 bar, and all else is at 0 K. With the Fermi level less than 1.35 eV below the conduction-band bottom its energy is below zero, so it would form until it had pushed the Fermi level back.", "By this method, the last electron at a charge of −5 is bound hardly more deeply, if at all, than one that traps itself in the perfect crystal, which gains 0.37 eV with its self-interaction avoided. So it may belong or pass to the host, and that charge may not be stable. The charges +1, 0, −2 and −4 are stable by 0.13 eV at most, which is within this method's error, so they may not all be stable. Its structure at a charge of +2 and +1 isn't described here, and may differ by bonds that are broken or made. In such a compound of Nb, HSE06's gap may be too wide as well as too narrow, and the levels' depths err with it. The edges' error also passes into the formation energies of charged states, and of those with a shallow or localised carrier.", "The chemical potentials rest on energies at 0 K in r²SCAN, by our DFT code, of the elements, the host and any competing phases, each relaxed within its symmetry and searched for lower magnetic states in small cells. Those phases were picked from lists of known and predicted crystals by earlier calculations and learned potentials' estimates, so one may have been missed. Unmeasured cells that seem to be only the host with a little of the guest weren't counted."], "on HSE06": ["Our DFT code then relaxed the perfect cell and 16 of the defect's structures in HSE06, on the same lattice. The perfect cell's atoms moved by up to 0.06 Å, which gained 0.96 eV, and the defect's structures were given the same moves beforehand. The valence-band top and the gap of 5.13 eV are HSE06's by our DFT code for the crystal's own cell, whose atoms were relaxed likewise, but on a k-mesh and with its symmetry kept. That widened the gap by 0.10 eV.", "At a charge of +6, some of the holes are in a bond between the host's own O atoms. In HSE06 the lowest such bond that we found in the perfect crystal, calculated likewise, has its own level (+2/0) 1.07 eV above the valence-band top. The defect's state in HSE06 lies 0.24 eV higher than it would with such holes in such bonds far away, so they are taken as the host's, and that method counts no charge from +6 up. Whether a charge more positive than +4 is stable isn't known.", "At each structure's end our DFT code searched for a lower electronic state, with the net spin free. The atoms were held in that search, so it can miss a state that is lower only once they have moved. For the states that count it found none more than 0.03 eV lower.", "At a charge of −5 the defect was also relaxed from the structure and spin that it has in DD-RSH-CAM, which gave no clearly lower state that it holds tightly.", "With r²SCAN, VASP also relaxed the states that are stable or nearly so in a larger supercell, of 190 atoms whose images lie 13.7 Å apart, and corrected them likewise. That changed their energies by +0.10 eV at +6, +0.08 eV at +5, +0.07 eV at +4, +0.06 eV at +3, +0.03 eV at +2, 0.00 eV at +1, +0.01 eV at 0, +0.03 eV at −1, +0.07 eV at −2, +0.04 eV at −3, +0.07 eV at −4 and −0.05 eV at −5. One more state was run in that cell, but at a charge of +7, not every run there finished and came to rest, so its energy is less sure. HSE06 wasn't run in that cell, and its energies at those charges are given the same changes. A still larger cell might move a level by up to as much again, either way. Any other charge takes the change of the nearest one that was repeated without a trapped carrier. Where its own hole is spread and not trapped, that state takes the change of the one without it.", "As the Fermi level rises through the gap, the defect's charge seems to go from +7 to +6, then +4, then 0, then −1, then −2, then −3, then −4. (+7/+6) isn't settled, and came out 0.75 eV above the valence-band top and 4.38 eV below the conduction-band bottom. (+6/+4) isn't settled, and came out 0.95 eV above the valence-band top and 4.18 eV below the conduction-band bottom. It takes more than one electron at once, but there the charge +5 lies 0.03 eV higher, so near that a negative U isn't shown. (+4/0) lies 1.36 eV above the valence-band top and 3.77 eV below the conduction-band bottom. It takes more than one electron at once (negative U), and there the charge +3 lies 0.49 eV higher, +2 lies 0.19 eV higher and +1 lies 0.03 eV higher. (0/−1) lies 1.43 eV above the valence-band top and 3.70 eV below the conduction-band bottom. (−1/−2) lies 2.99 eV above the valence-band top and 2.14 eV below the conduction-band bottom. (−2/−3) lies 3.07 eV above the valence-band top and 2.06 eV below the conduction-band bottom. (−3/−4) lies 4.55 eV above the valence-band top and 0.58 eV below the conduction-band bottom.", "Counting from the valence-band top, the study from r²SCAN's energies, in HSE06's gap of 5.03 eV on r²SCAN's structure, has (+7/+6) at 0.66 eV; (+6/+5) at 0.78 eV; (+5/+4) at 0.85 eV; (+4/+2) at 1.01 eV; (+2/+1) at 1.20 eV; (+1/0) unsettled at 1.30 eV; (0/−1) at 1.57 eV; (−1/−2) at 3.20 eV; (−2/−3) at 3.27 eV; (−3/−4) at 4.44 eV; (−4/−5) at 4.62 eV. That study's energy at a charge of 0 isn't plain r²SCAN's, whose self-interaction tends to spread a carrier. The trapped hole's energy is taken from its orbital, as calculated in the same structure without that carrier. Not all of that study's levels are settled.", "At a charge of −3, with two unpaired electrons and 69% of the atoms' spin on one Pd, it has 6 O at 2.15 to 2.20 Å, where Nb had 6 O at 1.84 to 2.14 Å. At a charge of −2, with one unpaired electron and 63% of the atoms' spin on one Pd, it has 6 O at 2.00 to 2.21 Å, where Nb had 6 O at 1.84 to 2.14 Å. At a charge of −4, with one unpaired electron and 78% of the atoms' spin on one Pd, it has 6 O at 2.13 to 2.35 Å, where Nb had 6 O at 1.84 to 2.14 Å. At a charge of −1, it has 6 O at 1.97 to 2.03 Å, where Nb had 6 O at 1.84 to 2.14 Å. At a charge of 0, with one unpaired electron and 80% of the atoms' spin on one O, it has 6 O at 1.92 to 2.03 Å, where Nb had 6 O at 1.84 to 2.14 Å.", "The defect's own relaxation in HSE06 gained 0.47 eV at +7, 0.33 eV at +6, 0.37 eV at +5, 0.25 eV at +4, 0.15 eV at +3, 0.11 eV at +2, 0.10 eV at +1, 0.22 eV at 0, 0.02 eV at −1, 0.06 eV at −2, 0.10 eV at −3, 0.29 eV at −4 and 0.38 eV at −5. With self-interaction taken out, the study in r²SCAN traps a hole 1.57 eV from the valence-band top, at a charge of 0. Methods can differ by half an eV or more on such a carrier, even on one structure.", "At a charge of −2 the defect can capture a hole from the valence-band top, which frees 2.99 eV. The atoms then move, by 1.7 amu^½ Å in mass-weighted distance, and give 1.15 eV to phonons, so the emission peaks at 1.84 eV. Of that relaxation, 0.30 eV is the correction for the cell's size, mostly for the ions' polarisation beyond it. The motion and its forces are only those within the cell. By the forces that set off that motion, the phonons' mean energy is 78 meV, and so the Huang–Rhys factor is 15. That makes the band 0.70 eV wide at half its height in the cold, and 0.74 eV at 300 K. The two states' parabolas cross 0.74 eV up, which is the classical barrier to capture without light. Any error in HSE06's gap passes into these energies. Stiff modes rule the phonons' mean energy, so the Huang–Rhys factor is a lower bound. This isn't the light of a transition within Pd's own d or f shells, which wasn't calculated. This hybrid's light, as it's calculated here, wasn't checked against measurement.", "Where Pd has a partly filled d or f shell, its levels are less sure, since its starting structures and spins come from semilocal functionals, and a hybrid too can misplace such a shell. At a charge of +7 the correction for the cell's size is 2.1 eV. It takes the charge as a point, and hasn't been tested here at so high a charge, so what rests on that state is less sure than usual. The search stops at a charge of +7, though the defect may have more electrons to lose. So a level may be missing where the Fermi level is low.", "The charge −2 is stable by only 0.04 eV, which is within this method's error, so it may not be stable at all. In such a compound of Nb, HSE06's gap may be too wide as well as too narrow, and the levels' depths err with it.", "The search can miss holes that are trapped on separate anions, and the hybrid was given a further start for them only where its notes say so, on one choice of atoms. So a state with several holes may lie lower than any here, by some tenths of an eV or more, which would move or add levels on the valence band's side.", "At a charge of +4, some of the holes are in a bond between the host's own O atoms. In HSE06 the lowest such bond that we found in the perfect crystal, calculated likewise, has its own level (+2/0) 1.07 eV above the valence-band top. To move two of the defect's holes into one far away would cost 0.75 eV at +4. The perfect crystal wasn't tried with several such bonds, which may attract each other, so a level at which a second one forms may still be the host's."], "on DD-RSH-CAM": ["Our DFT code then relaxed the perfect cell and 16 of the defect's structures in DD-RSH-CAM, on the same lattice. The perfect cell's atoms moved by up to 0.08 Å, which gained 1.75 eV, and the defect's structures were given the same moves beforehand. The valence-band top and the gap of 6.19 eV are DD-RSH-CAM's by our DFT code for the crystal's own cell, whose atoms were relaxed likewise, but on a k-mesh and with its symmetry kept. That widened the gap by 0.16 eV. DD-RSH-CAM's share of exact exchange falls from 100% at short range to 20% at long range, which is the inverse of the crystal's electronic permittivity, and is half way between at 0.3 Å. Where a band edge is made of d levels whose shell isn't full, DD-RSH-CAM's gap can be far too wide: by 1 to 3 eV in the monoxides from MnO to NiO (Liu et al., 2020, J. Phys.: Condens. Matter 32, 015502). In our tests it is 0.7 eV too wide in TiO₂, whose shell is empty, and in LiCoO₂, whose cobalt has no moment, it is 6.5 eV where HSE06 gives 4.2.", "At a charge of +7, some of the holes are in a bond between the host's own O atoms. In DD-RSH-CAM the lowest such bond that we found in the perfect crystal, calculated likewise, has its own level (+2/0) 1.80 eV above the valence-band top. The defect's state in DD-RSH-CAM lies 0.44 eV higher than it would with such holes in such bonds far away (by that bond's energy in the first supercell), so they are taken as the host's, and that method counts no charge from +7 up. Whether a charge more positive than +5 is stable isn't known.", "At each structure's end our DFT code searched for a lower electronic state, with the net spin free. The atoms were held in that search, so it can miss a state that is lower only once they have moved. For the states that count it found none more than 0.03 eV lower.", "At a charge of −5 the defect was also relaxed from the structure and spin that it has in HSE06, which gave no clearly lower state that it holds tightly.", "With r²SCAN, VASP also relaxed the states that are stable or nearly so in a larger supercell, of 190 atoms whose images lie 13.7 Å apart, and corrected them likewise. That changed their energies by +0.10 eV at +6, +0.08 eV at +5, +0.07 eV at +4, +0.06 eV at +3, +0.03 eV at +2, 0.00 eV at +1, +0.01 eV at 0, +0.03 eV at −1, +0.07 eV at −2, +0.04 eV at −3, +0.07 eV at −4 and −0.05 eV at −5. One more state was run in that cell, but at a charge of +7, not every run there finished and came to rest, so its energy is less sure. DD-RSH-CAM wasn't run in that cell, and its energies at those charges are given the same changes. A still larger cell might move a level by up to as much again, either way. Any other charge takes the change of the nearest one that was repeated without a trapped carrier. Where its own hole is spread and not trapped, that state takes the change of the one without it.", "As the Fermi level rises through the gap, the defect's charge seems to go from +7 to +5, then +4, then +2, then +1, then 0, then −1, then −3, then −4. (+7/+5) isn't settled, and came out 1.60 eV above the valence-band top and 4.59 eV below the conduction-band bottom. It takes more than one electron at once, but there the charge +6 lies 0.01 eV higher, so near that a negative U isn't shown. (+5/+4) lies 1.79 eV above the valence-band top and 4.40 eV below the conduction-band bottom. (+4/+2) lies 1.95 eV above the valence-band top and 4.24 eV below the conduction-band bottom. It takes more than one electron at once (negative U), and there the charge +3 lies 0.35 eV higher. (+2/+1) lies 2.17 eV above the valence-band top and 4.02 eV below the conduction-band bottom. (+1/0) lies 2.29 eV above the valence-band top and 3.90 eV below the conduction-band bottom. (0/−1) lies 2.40 eV above the valence-band top and 3.79 eV below the conduction-band bottom. (−1/−3) lies 3.30 eV above the valence-band top and 2.89 eV below the conduction-band bottom. It takes more than one electron at once, but there the charge −2 lies 0.06 eV higher, so near that a negative U isn't shown. (−3/−4) lies 5.39 eV above the valence-band top and 0.80 eV below the conduction-band bottom.", "Counting from the valence-band top, the study from r²SCAN's energies, in HSE06's gap of 5.0 eV, has (+7/+6) at 0.66 eV; (+6/+5) at 0.78 eV; (+5/+4) at 0.85 eV; (+4/+2) at 1.01 eV; (+2/+1) at 1.20 eV; (+1/0) unsettled at 1.30 eV; (0/−1) at 1.57 eV; (−1/−2) at 3.20 eV; (−2/−3) at 3.27 eV; (−3/−4) at 4.44 eV; (−4/−5) at 4.62 eV. That puts (+7/+6) 4.37 eV, (+6/+5) 4.25 eV, (+5/+4) 4.18 eV, (+4/+2) 4.02 eV, (+2/+1) 3.83 eV, (0/−1) 3.46 eV, (−1/−2) 1.83 eV, (−2/−3) 1.76 eV, (−3/−4) 0.59 eV and (−4/−5) 0.41 eV below HSE06's conduction-band bottom. That study's energy at a charge of 0 isn't plain r²SCAN's, whose self-interaction tends to spread a carrier. The trapped hole's energy is taken from its orbital, as calculated in the same structure without that carrier. Not all of that study's levels are settled.", "At a charge of −3, with two unpaired electrons and 74% of the atoms' spin on one Pd, it has 6 O at 2.14 to 2.20 Å, where Nb had 6 O at 1.83 to 2.13 Å. At a charge of −4, with one unpaired electron and 82% of the atoms' spin on one Pd, it has 6 O at 2.15 to 2.40 Å, where Nb had 6 O at 1.83 to 2.13 Å. At a charge of −1, it has 6 O at 1.96 to 2.01 Å, where Nb had 6 O at 1.83 to 2.13 Å. At a charge of 0, with one unpaired electron and 87% of the atoms' spin on one O, it has 6 O at 1.94 to 2.03 Å, where Nb had 6 O at 1.83 to 2.13 Å. At a charge of +1, with two unpaired electrons and 88% of the atoms' spin on two O, it has 6 O at 1.94 to 2.01 Å, where Nb had 6 O at 1.83 to 2.13 Å, and lies 0.3 Å off the site.", "The defect's own relaxation in DD-RSH-CAM gained 0.97 eV at +7, 0.66 eV at +6, 0.72 eV at +5, 0.42 eV at +4, 0.36 eV at +3, 0.24 eV at +2, 0.23 eV at +1, 0.21 eV at 0, 0.04 eV at −1, 0.09 eV at −2, 0.20 eV at −3, 0.59 eV at −4 and 0.85 eV at −5. With self-interaction taken out, the study in r²SCAN traps a hole 1.57 eV from the valence-band top, at a charge of 0. Methods can differ by half an eV or more on such a carrier, even on one structure.", "The following capture's numbers are only for information, and aren't settled, since one of its two states isn't counted as stable. At a charge of −3 the defect can capture a hole from the valence-band top, which frees 3.25 eV. The atoms then move, by 1.8 amu^½ Å in mass-weighted distance, and give 1.22 eV to phonons, so the emission peaks at 2.03 eV. Of that relaxation, 0.26 eV is the correction for the cell's size, mostly for the ions' polarisation beyond it. The motion and its forces are only those within the cell. By the forces that set off that motion, the phonons' mean energy is 78 meV, and so the Huang–Rhys factor is 16. That makes the band 0.73 eV wide at half its height in the cold, and 0.76 eV at 300 K. The two states' parabolas cross 0.84 eV up, which is the classical barrier to capture without light. Any error in DD-RSH-CAM's gap passes into these energies. This capture is at the level (−2/−3), 3.25 eV above the valence-band top and 2.95 eV below the conduction-band bottom. That isn't among the levels above, since the state at a charge of −2 misses being stable by 0.06 eV where it comes nearest. In that state, with one unpaired electron and 70% of the atoms' spin on one Pd, it has 6 O at 1.99 to 2.21 Å, where Nb had 6 O at 1.83 to 2.13 Å.", "Where Pd has a partly filled d or f shell, its levels are less sure, since its starting structures and spins come from semilocal functionals, and a hybrid too can misplace such a shell. At a charge of +7 the correction for the cell's size is 2.0 eV. It takes the charge as a point, and hasn't been tested here at so high a charge, so what rests on that state is less sure than usual. The search stops at a charge of +7, though the defect may have more electrons to lose. So a level may be missing where the Fermi level is low.", "The charges +1 and 0 are stable by 0.06 eV at most, which is within this method's error, so they may not all be stable. In the study in r²SCAN, the last hole at a charge of +5 is bound hardly more deeply, if at all, than one that traps itself in the perfect crystal, which gains 0.74 eV with its self-interaction avoided. So it may belong or pass to the host, and that charge may not be stable.", "The search can miss holes that are trapped on separate anions, and the hybrid was given a further start for them only where its notes say so, on one choice of atoms. So a state with several holes may lie lower than any here, by some tenths of an eV or more, which would move or add levels on the valence band's side.", "At a charge of +5 or +4, some of the holes are in a bond between the host's own O atoms. In DD-RSH-CAM the lowest such bond that we found in the perfect crystal, calculated likewise, has its own level (+2/0) 1.80 eV above the valence-band top. To move two of the defect's holes into one far away would cost 0.49 eV at +5 and 0.30 eV at +4. The perfect crystal wasn't tried with several such bonds, which may attract each other, so a level at which a second one forms may still be the host's."]}, "run_times": ["HSE06 single point, with a search for lower states, in our DFT code, 2 runs (80 atoms): 205 to 359 s each on 8 vCPUs (AMD EPYC, Intel Xeon).", "HSE06 relaxation, with a search for lower states, in our DFT code, 17 runs (80 atoms): 281 to 2,986 s each on 8 vCPUs (AMD EPYC, Intel Xeon).", "HSE06 band edges of the host in our DFT code (10 atoms): 14 s on 16 vCPUs (AMD EPYC).", "HSE06 relaxation of the host's own cell in our DFT code (10 atoms): 31 s on 8 vCPUs (AMD EPYC).", "HSE06 band edges of the host in our DFT code (10 atoms): 104 s on 8 vCPUs (Intel Xeon).", "DD-RSH-CAM single point, with a search for lower states, in our DFT code, 2 runs (80 atoms): 384 to 943 s each on 8 vCPUs (AMD EPYC).", "DD-RSH-CAM relaxation, with a search for lower states, in our DFT code, 18 runs (80 atoms): 386 to 13,256 s each on 8 vCPUs (AMD EPYC, Intel Xeon).", "DD-RSH-CAM band edges of the host in our DFT code (10 atoms): 30 s on 16 vCPUs (AMD EPYC).", "DD-RSH-CAM relaxation of the host's own cell in our DFT code (10 atoms): 57 s on 8 vCPUs (AMD EPYC).", "DD-RSH-CAM band edges of the host in our DFT code (10 atoms): 84 s on 8 vCPUs (Intel Xeon).", "HSE06 single point of a reference in our DFT code, 2 runs (1 atoms): 20 to 21 s each on 8 vCPUs (AMD EPYC).", "r²SCAN single point, with a search for lower states, in our DFT code, 13 runs (80 atoms): 29 to 758 s each on 8 vCPUs (AMD EPYC, Intel Xeon).", "r²SCAN single point of a reference in our DFT code, 2 runs (1 atoms): 3 to 5 s each on 8 vCPUs (AMD EPYC).", "G₀W₀ of the host in our DFT code (10 atoms): 11 s on 16 vCPUs (AMD EPYC).", "G₀W₀ of a doped supercell in our DFT code, 2 runs (80 atoms): 109 to 113 s each on 16 vCPUs (Intel Xeon)."]}